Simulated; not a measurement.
{"material": "I4/m Nb₅Se₄(100) on R-3m PdCoO₂(01-12)", "family": "joints between two conductors", "design": {"substrate": "PdCoO2", "film": "Nb5Se4", "fit": 1}, "method": "One abrupt interface between two stoichiometric slabs in vacuum, at 0 K, with the film strained to the substrate. Indices are on the axes of each space group's standard setting. Each crystal was relaxed beforehand in r²SCAN+rVV10 in VASP. The learned potential PET-MAD ranked its faces and endings, and with D3 chose the arrangement, and but for magnetic metals and some other magnets set the film's thinning and inner displacements and each slab's far face, which DFT holds as they are. r²SCAN+rVV10 in our DFT code (PAW, 480 eV, dipole correction) relaxed up to 6 Å on each side of the interface, and the same atoms of each slab alone, for up to three pairs of endings. The values are those of the pair with the highest work of separation less the cost of its two cuts, which is the potential's less what the bare slabs gain in DFT.", "check_against_measurements": {"summary": "The works were compared with published values for 30 pairs. The 6 pairs of solid elements, whose values rest on estimated surface energies, were 0.27 J/m² off (root mean square), but the 24 of a metal on a carbide, nitride or boride, mostly measured as liquid drops and then raised by 28% (the median by which the solid metals' calculated surface energies exceed their liquids' measured surface tensions), were 1.3 J/m² too high on average, and their differences hardly beat predicting none (1.15 against 1.26 J/m²). The work functions of 41 faces, nearly all of elements, were 0.31 eV off, and 0.11 eV too low on average. Works between other compounds, and the distance, are unchecked. About a fifth of the library was added after this comparison: most of its magnets, ordered alloys and semimetals, every crystal of over 24 atoms, and those with Pr, Nd or a noble gas.", "properties": {"work of separation": {"bar": "missed, with an error in a change of 1.18 J/m², against a bar of 0.45 and 1.44 for predicting no change", "least_change_taken_as_resolved": "1.45 J/m²"}, "contact potential": {"bar": "missed, with an error in a change of 0.41 eV, against a bar of 0.30 and 0.82 for predicting no change", "least_change_taken_as_resolved": "0.45 eV"}}}, "warnings": ["Nothing tests how far the two crystals would react in time, or whether this interface could be grown. Other faces, endings or oxygen contents can give very different values."], "caution": "Some of these results are doubtful; see the notes after them.", "substrate": {"formula": "PdCoO2", "space_group": "R-3m", "lattice_lengths_A": [2.817, 2.817, 17.74], "face": "(01-12)", "cells_in_the_ending": 1, "outer_planes_before_relaxing": "O, PdCo at 0.5 Å, O at 1.1 Å, O at 2.4 Å", "on_the_relaxed_bare_face": "each element's outermost atom lies at a depth of 0.0 Å for O, 0.5 Å for Co and 0.6 Å for Pd", "bare_work_function_eV": 5.02}, "film": {"formula": "Nb5Se4", "space_group": "I4/m", "lattice_lengths_A": [9.904, 9.904, 3.444], "face": "(100)", "cells_in_the_ending": 1, "outer_planes_before_relaxing": "Se, Nb at 0.9 Å, Nb at 1.5 Å, Se at 2.2 Å", "on_the_relaxed_bare_face": "each element's outermost atom lies at a depth of 0.0 Å for Se and 1.4 Å for Nb", "note": "The lattice lengths are the unstrained crystal's, and the bare levels the strained film's.", "bare_work_function_eV": 4.06}, "fit": "3 cells of Nb₅Se₄(100) on 6 of PdCoO₂(01-12), with [001] along [6-2-4-1], in 103.7 Å² and 201 atoms; the film is strained by +1.9% and −0.6% in the plane and −0.8% along its normal", "values": {"work_of_separation_J_per_m2": 0.99, "shortest_distance_across_A": 2.06, "contact_potential_eV": -0.95}, "standard_errors": {}, "definitions": {"work_of_separation_J_per_m2": "The energy to part the interface into two relaxed slabs, with the film still strained.", "shortest_distance_across_A": "The shortest distance between an atom of the substrate and one of the film.", "contact_potential_eV": "The film's work function less the substrate's, on the bare faces that join."}, "search": ["the learned potential PET-MAD, with D3's dispersion, relaxed 32 placings, and has a work of separation of 1.20 J/m² for this one", "PdCoO₂ ends, before relaxing and in one cell of its face, in O, PdCo at 0.5 Å, O at 1.1 Å, O at 2.4 Å", "Nb₅Se₄ ends, before relaxing and in one cell of its face, in Se, Nb at 0.9 Å, Nb at 1.5 Å, Se at 2.2 Å"], "other_endings": [], "bonding": "shortest distance across 2.06 Å (Nb–O, the film's atom first); contacts within 1.17 times their covalent radii and 0.7 Å of both atoms' shortest: Nb–O 3.9 per nm² at 2.06–2.14 Å, Se–Co 1.9 per nm² at 2.22–2.40 Å, Nb–Co 1.9 per nm² at 2.34–3.27 Å, Se–Pd 2.9 per nm² at 2.42–2.82 Å, Nb–Pd 1.9 per nm² at 2.82–3.06 Å", "structure": {"cell_A": [[8.451, 6.133, 0.0], [-8.451, 6.133, 0.0], [0.0, 0.0, 40.96]], "symbols": "O Co Pd O O Co Pd O O Co Pd O O Co Pd O O Co Pd O O Co Pd O O Co Pd O O Co Pd O O Co Pd O O Co Pd O O Co Pd O O Co Pd O O Co Pd O O Co Pd O O Co Pd O O Co Pd O O Co Pd O O Co Pd O O Co Pd O O Co Pd O O Co Pd O O Co Pd O O Co Pd O O Co Pd O O Co Pd O O Co Pd O O Co Pd O O Co Pd O O Co Pd O O Co Pd O Se Nb Nb Se Nb Se Nb Nb Se Se Nb Nb Se Nb Se Nb Nb Se Se Nb Nb Se Nb Se Nb Nb Se Se Nb Nb Se Nb Se Nb Nb Se Se Nb Nb Se Nb Se Nb Nb Se Se Nb Nb Se Nb Se Nb Nb Se Se Nb Nb Se Nb Se Nb Nb Se Se Nb Nb Se Nb Se Nb Nb Se Se Nb Nb Se Nb Se Nb Nb Se", "substrate_atoms": 120, "positions_from_the_learned_potential_A": [[-4.23, 8.5, 6.8], [2.82, 3.41, 7.34], [-4.22, 6.62, 7.37], [4.23, 4.63, 7.79], [2.82, 3.05, 9.15], [4.23, 4.19, 9.65], [-5.63, 7.25, 9.68], [2.82, 5.32, 10.19], [4.23, 3.7, 11.48], [2.82, 4.84, 12.01], [-4.23, 7.91, 12.01], [4.23, 5.98, 12.56], [2.82, 4.37, 13.85], [4.24, 5.5, 14.4], [2.82, 2.44, 14.35], [-5.63, 6.64, 14.84], [4.25, 5.03, 16.28], [-5.66, 6.11, 16.64], [4.2, 3.08, 16.8], [-4.29, 7.25, 17.33], [-1.41, 8.5, 6.8], [-2.82, 9.54, 7.34], [-1.41, 6.62, 7.37], [-1.41, 10.77, 7.79], [-2.82, 9.18, 9.15], [-1.41, 10.32, 9.65], [-2.82, 7.25, 9.68], [5.63, 5.32, 10.19], [-1.41, 9.83, 11.48], [5.63, 4.84, 12.01], [-1.41, 7.91, 12.01], [7.04, 5.98, 12.54], [5.62, 4.36, 13.84], [7.03, 5.51, 14.37], [-2.86, 8.55, 14.35], [-2.83, 6.64, 14.95], [-1.41, 11.17, 16.18], [-2.8, 6.03, 16.81], [-1.51, 9.14, 16.58], [-1.44, 7.2, 17.45], [1.41, 2.37, 6.8], [0.0, 3.41, 7.34], [-7.04, 6.62, 7.37], [1.41, 4.63, 7.79], [0.0, 3.05, 9.15], [1.41, 4.19, 9.65], [0.0, 1.12, 9.68], [0.0, 5.32, 10.19], [1.41, 3.7, 11.48], [0.0, 4.84, 12.01], [1.41, 1.77, 12.01], [1.41, 5.98, 12.55], [0.01, 4.37, 13.85], [1.41, 5.5, 14.39], [-0.0, 2.44, 14.35], [0.0, 0.52, 14.83], [1.42, 5.04, 16.25], [-8.44, 6.13, 16.73], [1.4, 3.1, 16.73], [1.43, 1.18, 17.3], [1.41, 8.5, 6.8], [0.0, 9.54, 7.34], [1.41, 6.62, 7.37], [1.41, 10.77, 7.79], [0.0, 9.18, 9.15], [1.41, 10.32, 9.65], [0.0, 7.25, 9.68], [0.0, 11.46, 10.19], [1.41, 9.83, 11.48], [0.0, 10.97, 12.01], [1.41, 7.91, 12.01], [-7.04, 5.98, 12.52], [-0.01, 10.49, 13.82], [-7.05, 5.5, 14.33], [-0.0, 8.56, 14.34], [0.0, 6.65, 14.92], [1.39, 11.12, 16.11], [0.03, 6.18, 16.76], [1.44, 9.12, 16.69], [1.43, 7.24, 17.36], [4.23, 8.5, 6.8], [2.82, 9.54, 7.34], [4.23, 6.62, 7.37], [-4.22, 4.63, 7.79], [2.82, 9.18, 9.15], [-4.23, 4.19, 9.65], [2.82, 7.25, 9.68], [-5.63, 5.32, 10.19], [-4.22, 3.7, 11.48], [-5.63, 4.84, 12.01], [4.23, 7.91, 12.01], [-4.22, 5.98, 12.54], [-5.63, 4.35, 13.82], [-4.21, 5.48, 14.36], [2.83, 8.55, 14.36], [2.83, 6.63, 14.93], [-4.22, 4.95, 16.18], [2.85, 6.23, 16.76], [4.24, 9.1, 16.7], [4.24, 7.23, 17.39], [-1.41, 2.37, 6.8], [-2.82, 3.41, 7.34], [7.04, 6.62, 7.37], [-1.41, 4.63, 7.79], [-2.82, 3.05, 9.15], [-1.41, 4.19, 9.65], [5.64, 7.25, 9.68], [-2.82, 5.32, 10.19], [-1.41, 3.7, 11.48], [-2.82, 4.84, 12.01], [-1.41, 1.77, 12.01], [-1.41, 5.98, 12.54], [-2.8, 4.36, 13.84], [-1.41, 5.5, 14.38], [-2.8, 2.42, 14.37], [5.64, 6.65, 14.94], [-1.37, 5.0, 16.17], [5.66, 6.12, 16.88], [-1.38, 3.05, 16.8], [-1.35, 1.07, 17.54], [-7.02, 6.5, 34.16], [-1.88, 8.29, 32.78], [2.31, 2.13, 32.29], [0.54, 7.9, 31.56], [-3.79, 7.96, 30.77], [0.26, 2.0, 30.5], [-1.27, 7.41, 29.62], [2.49, 1.9, 29.01], [0.11, 5.34, 28.81], [-0.67, 9.58, 28.08], [2.56, 4.88, 27.98], [0.73, 7.5, 27.29], [2.04, 2.63, 26.6], [0.43, 4.89, 26.03], [-1.18, 7.16, 25.46], [2.95, 4.33, 24.78], [1.1, 6.93, 24.07], [-6.98, 6.38, 23.79], [0.78, 4.42, 23.24], [-1.62, 8.05, 23.08], [2.15, 2.39, 22.31], [0.52, 7.65, 21.52], [-3.76, 8.0, 21.1], [0.23, 2.08, 20.39], [-1.55, 7.33, 19.54], [-5.61, 7.79, 18.82], [-0.37, 9.68, 18.6], [-1.39, 10.59, 34.16], [-4.7, 6.24, 32.78], [7.94, 6.21, 32.29], [-2.28, 5.85, 31.56], [-6.6, 5.91, 30.77], [5.89, 6.09, 30.5], [-4.09, 5.37, 29.62], [8.12, 5.99, 29.01], [-2.71, 3.3, 28.81], [-3.49, 7.54, 28.08], [-0.25, 2.84, 27.98], [-2.09, 5.45, 27.29], [-0.78, 0.58, 26.6], [-2.39, 2.85, 26.03], [-3.99, 5.11, 25.46], [0.14, 2.29, 24.78], [-1.65, 4.88, 24.16], [-1.29, 10.52, 23.87], [-2.04, 2.41, 23.27], [-4.55, 5.87, 22.99], [7.72, 6.52, 22.3], [-2.11, 5.84, 21.82], [-6.72, 6.04, 21.03], [5.68, 6.15, 20.54], [-4.05, 5.36, 20.25], [7.81, 6.05, 19.09], [-2.12, 4.72, 18.78], [-4.21, 8.54, 34.16], [0.93, 10.33, 32.78], [5.12, 4.17, 32.29], [-5.1, 3.81, 31.56], [-0.97, 10.0, 30.77], [3.08, 4.04, 30.5], [1.55, 9.46, 29.62], [5.3, 3.94, 29.01], [2.92, 7.39, 28.81], [-6.3, 5.5, 28.08], [5.38, 6.93, 27.98], [3.54, 9.54, 27.29], [4.85, 4.67, 26.6], [3.25, 6.94, 26.03], [1.64, 9.2, 25.46], [5.77, 6.38, 24.78], [3.96, 8.93, 24.16], [-4.14, 8.37, 23.92], [3.55, 6.44, 23.26], [1.18, 9.99, 22.91], [4.92, 4.36, 22.38], [3.65, 9.54, 21.73], [-1.04, 10.05, 21.14], [3.08, 3.93, 20.26], [1.63, 9.59, 20.16], [-2.97, 9.95, 19.12], [-5.85, 5.11, 18.63]], "relaxed_positions_A": [[-4.23, 8.5, 6.8], [2.82, 3.41, 7.34], [-4.22, 6.62, 7.37], [4.23, 4.63, 7.79], [2.82, 3.05, 9.15], [4.23, 4.19, 9.65], [-5.63, 7.25, 9.68], [2.82, 5.32, 10.19], [4.23, 3.7, 11.48], [2.82, 4.84, 12.01], [-4.23, 7.91, 12.01], [4.23, 5.98, 12.55], [2.82, 4.35, 13.84], [4.24, 5.48, 14.39], [2.81, 2.42, 14.34], [-5.63, 6.63, 14.84], [4.24, 4.99, 16.25], [-5.67, 6.07, 16.64], [4.19, 3.04, 16.76], [-4.32, 7.24, 17.35], [-1.41, 8.5, 6.8], [-2.82, 9.54, 7.34], [-1.41, 6.62, 7.37], [-1.41, 10.77, 7.79], [-2.82, 9.18, 9.15], [-1.41, 10.32, 9.65], [-2.82, 7.25, 9.68], [5.63, 5.32, 10.19], [-1.41, 9.83, 11.48], [5.63, 4.84, 12.01], [-1.41, 7.91, 12.01], [7.04, 5.98, 12.53], [5.63, 4.34, 13.84], [7.04, 5.5, 14.36], [-2.85, 8.54, 14.35], [-2.84, 6.63, 14.94], [-1.41, 11.12, 16.16], [-2.8, 6.01, 16.81], [-1.53, 9.12, 16.57], [-1.45, 7.21, 17.43], [1.41, 2.37, 6.8], [0.0, 3.41, 7.34], [-7.04, 6.62, 7.37], [1.41, 4.63, 7.79], [0.0, 3.05, 9.15], [1.41, 4.19, 9.65], [0.0, 1.12, 9.68], [0.0, 5.32, 10.19], [1.41, 3.7, 11.48], [0.0, 4.84, 12.01], [1.41, 1.77, 12.01], [1.41, 5.98, 12.55], [-0.0, 4.36, 13.84], [1.41, 5.49, 14.38], [0.0, 2.42, 14.32], [0.01, 0.51, 14.82], [1.41, 5.01, 16.22], [-8.44, 6.08, 16.77], [1.38, 3.06, 16.7], [1.43, 1.15, 17.32], [1.41, 8.5, 6.8], [0.0, 9.54, 7.34], [1.41, 6.62, 7.37], [1.41, 10.77, 7.79], [0.0, 9.18, 9.15], [1.41, 10.32, 9.65], [0.0, 7.25, 9.68], [0.0, 11.46, 10.19], [1.41, 9.83, 11.48], [0.0, 10.97, 12.01], [1.41, 7.91, 12.01], [-7.04, 5.98, 12.52], [-0.01, 10.48, 13.82], [-7.05, 5.49, 14.33], [-0.0, 8.54, 14.34], [-0.0, 6.63, 14.92], [1.38, 11.08, 16.11], [0.03, 6.15, 16.74], [1.46, 9.09, 16.66], [1.44, 7.21, 17.32], [4.23, 8.5, 6.8], [2.82, 9.54, 7.34], [4.23, 6.62, 7.37], [-4.22, 4.63, 7.79], [2.82, 9.18, 9.15], [-4.23, 4.19, 9.65], [2.82, 7.25, 9.68], [-5.63, 5.32, 10.19], [-4.22, 3.7, 11.48], [-5.63, 4.84, 12.01], [4.23, 7.91, 12.01], [-4.22, 5.98, 12.54], [-5.63, 4.33, 13.82], [-4.22, 5.47, 14.36], [2.83, 8.53, 14.36], [2.83, 6.62, 14.92], [-4.22, 4.92, 16.16], [2.84, 6.19, 16.73], [4.24, 9.07, 16.69], [4.24, 7.2, 17.36], [-1.41, 2.37, 6.8], [-2.82, 3.41, 7.34], [7.04, 6.62, 7.37], [-1.41, 4.63, 7.79], [-2.82, 3.05, 9.15], [-1.41, 4.19, 9.65], [5.64, 7.25, 9.68], [-2.82, 5.32, 10.19], [-1.41, 3.7, 11.48], [-2.82, 4.84, 12.01], [-1.41, 1.77, 12.01], [-1.41, 5.99, 12.54], [-2.8, 4.34, 13.83], [-1.41, 5.5, 14.37], [-2.8, 2.4, 14.36], [5.64, 6.63, 14.93], [-1.39, 4.97, 16.16], [5.66, 6.11, 16.85], [-1.39, 3.0, 16.75], [-1.35, 1.05, 17.49], [-7.04, 6.52, 34.22], [-1.9, 8.31, 32.84], [2.29, 2.15, 32.35], [0.52, 7.92, 31.62], [-3.8, 7.98, 30.83], [0.24, 2.02, 30.56], [-1.29, 7.43, 29.68], [2.47, 1.92, 29.07], [0.09, 5.36, 28.87], [-0.69, 9.61, 28.14], [2.54, 4.9, 28.04], [0.71, 7.52, 27.34], [2.02, 2.65, 26.66], [0.41, 4.91, 26.09], [-1.19, 7.18, 25.52], [2.94, 4.35, 24.84], [1.08, 6.98, 24.14], [-6.97, 6.41, 23.9], [0.76, 4.44, 23.27], [-1.65, 8.05, 23.15], [2.14, 2.43, 22.34], [0.51, 7.68, 21.55], [-3.78, 7.98, 21.12], [0.29, 2.02, 20.39], [-1.54, 7.4, 19.56], [-5.62, 7.8, 18.85], [-0.37, 9.65, 18.63], [-1.41, 10.61, 34.22], [-4.72, 6.27, 32.84], [7.92, 6.24, 32.35], [-2.3, 5.88, 31.62], [-6.62, 5.94, 30.83], [5.88, 6.11, 30.56], [-4.11, 5.39, 29.68], [8.1, 6.01, 29.07], [-2.73, 3.32, 28.87], [-3.51, 7.56, 28.14], [-0.27, 2.86, 28.04], [-2.11, 5.47, 27.34], [-0.8, 0.61, 26.66], [-2.41, 2.87, 26.09], [-4.01, 5.13, 25.52], [0.12, 2.31, 24.84], [-1.68, 4.91, 24.21], [-1.35, 10.53, 23.93], [-2.05, 2.41, 23.3], [-4.53, 5.93, 23.08], [7.75, 6.52, 22.38], [-2.11, 5.83, 21.86], [-6.67, 5.99, 21.12], [5.75, 6.11, 20.53], [-4.05, 5.39, 20.28], [7.87, 6.03, 19.03], [-2.12, 4.82, 18.78], [-4.22, 8.57, 34.22], [0.92, 10.35, 32.84], [5.11, 4.19, 32.35], [-5.12, 3.83, 31.62], [-0.99, 10.03, 30.83], [3.06, 4.07, 30.56], [1.53, 9.48, 29.68], [5.29, 3.97, 29.07], [2.91, 7.41, 28.87], [-6.32, 5.52, 28.14], [5.36, 6.95, 28.04], [3.52, 9.56, 27.34], [4.83, 4.7, 26.66], [3.23, 6.96, 26.09], [1.62, 9.22, 25.52], [5.75, 6.4, 24.84], [3.94, 8.97, 24.22], [-4.15, 8.43, 23.95], [3.55, 6.46, 23.3], [1.1, 10.0, 23.03], [4.9, 4.39, 22.39], [3.54, 9.66, 21.84], [-1.03, 10.04, 21.19], [3.07, 3.93, 20.27], [1.61, 9.62, 20.18], [-2.97, 9.92, 19.15], [-5.82, 5.1, 18.63]], "largest_force_eV_per_A": 0.061}, "notes_on_the_results": {"warnings": ["The joined cell has rearranged, moving an atom of Se in Nb₅Se₄ by 3.1 Å, and another search could end elsewhere.", "The crystals have begun to react or mix, and the values include that. These atoms have lost at least half of their shortest bonds to their own crystal, and are bonded to the other: 1 Se of Nb₅Se₄ (from Nb to Co)."]}, "run_times": ["structure search with the learned potential PET-MAD and D3 (201 atoms): 628 s on 16 vCPUs (AMD EPYC).", "r²SCAN+rVV10 relaxation of a slab in our DFT code, 3 runs (81 to 201 atoms): 70 to 760 s each on 16 vCPUs (AMD EPYC, Intel Xeon).", "r²SCAN+rVV10 single point of a slab in our DFT code (201 atoms): 359 s on 60 vCPUs (AMD EPYC).", "r²SCAN+rVV10 single point of a slab in our DFT code, 2 runs (81 to 120 atoms): 153 to 285 s each on 16 vCPUs (AMD EPYC)."]}